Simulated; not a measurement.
{"formula": "SnO2", "space_group": "P4_2/mnm", "property": "point defect", "of": {"defect": "interstitial O"}, "method": {"name": "DD-RSH-CAM supercell at one k-point, with the atoms relaxed from where r²SCAN left them after a search in PBEsol, and corrected for its size, with r²SCAN's changes of energy in a larger supercell of 144 atoms", "program": "VASP 6.6.1, with our DFT code for the band gap and the permittivities, and pydefect 0.10.1 for the correction", "known_error": "This sort of defect wasn't checked systematically, but donors' levels deeper than 0.1 eV were 0.4 eV from measured ones on average, and anion vacancies' 0.2 eV; those tests had no larger supercell and no relaxation in the hybrid."}, "notes": ["Charges from +2 to −2 were calculated, in a supercell of 72 atoms whose images lie 9.5 Å apart. There, at one mean-value k-point, away from Γ, VASP relaxed 21 defect structures with PBEsol, and then, with r²SCAN, the best at each charge that the defect held. A relaxation stops, often at its first step in the second functional, once it is predicted to gain under 4 meV more in the first or 8 meV in the second, and that gain is counted. One that runs out of steps may have up to 50 meV left. The size correction (after Kumagai and Oba) uses a static permittivity of 9.6 to 11.9 by axis.", "Each charge's spin was chosen in PBEsol, at a k-point that splits degenerate levels, so a higher one may be the true one. Only the nearest neighbours are listed, so longer bonds may be left out.", "The remaining notes are on the crystal's structure and ground state.", "The gap of an oxide of Zn, Cd, In or tetravalent Sn in r²SCAN is often half the real one."], "caution": "Some of these results are doubtful; see the notes after them.", "structure": {"cell": {"a": 4.76, "c": 3.201}, "sites": [["Sn", "2a", 0, 0, 0], ["O", "4f", 0.3059, 0.3059, 0]], "relaxed_in": "r²SCAN", "starting_structure": "a measured one from the Crystallography Open Database"}, "values": {"host_band_gap_eV": 4.15, "stable_charges": [2, 1, 0], "transition_levels": [{"charges": "+2/+1", "above_valence_band_eV": 1.21, "below_conduction_band_eV": 2.94}, {"charges": "+1/0", "above_valence_band_eV": 1.92, "below_conduction_band_eV": 2.23}], "capture_of_a_carrier": {"charge_before": 1, "captures": "electron", "zero_phonon_line_eV": 2.23, "relaxation_energy_eV": 1.73, "mean_phonon_energy_meV": 105, "huang_rhys_factor": null, "classical_barrier_to_nonradiative_capture_eV": 0.04, "emission_peak_if_radiative_eV": null, "emission_width_at_300_K_eV": null}}, "ground_state": {"method": "r²SCAN", "program": "our DFT code", "energy_above_hull_meV_per_atom": 0, "magnetic_order": "none"}, "notes_on_the_results": {"notes": ["VASP then relaxed the perfect cell and five of the defect's structures in DD-RSH-CAM, on the same lattice. The perfect cell's atoms moved by up to 0.01 Å, which gained 0.01 eV, and the defect's structures were given the same moves beforehand. The valence-band top is the perfect cell's highest level, moved by r²SCAN's step from its k-point to the true top. The gap of 4.15 eV is DD-RSH-CAM's by our DFT code on r²SCAN's structure, plus the 0.01 eV by which relaxing widened it at the cell's k-point. These values leave out spin–orbit coupling, which hardly changes the ground state's gap. DD-RSH-CAM's share of exact exchange falls from 100% at short range to 24% at long range, which is the inverse of the crystal's electronic permittivity, and is half way between at 0.3 Å.", "With r²SCAN, VASP also relaxed the states that are stable or nearly so in a larger supercell, of 144 atoms whose images lie 13.5 Å apart, and corrected them likewise. That changed their energies by +0.02 eV at +2, −0.03 eV at +1 and −0.02 eV at 0. DD-RSH-CAM wasn't run in that cell, and its energies at those charges are given the same changes.", "As the Fermi level rises through the gap, the defect's charge goes from +2 to +1, then 0. (+2/+1) lies 1.21 eV above the valence-band top and 2.94 eV below the conduction-band bottom. (+1/0) lies 1.92 eV above the valence-band top and 2.23 eV below the conduction-band bottom. No negative state was found to be stable in the gap.", "Counting from the valence-band top, the study from r²SCAN's energies, in HSE06's gap of 2.8 eV, has (+2/+1) at 0.20 eV; (+1/0) at 0.77 eV. That puts (+2/+1) 2.64 eV and (+1/0) 2.07 eV below HSE06's conduction-band bottom.", "At a charge of 0, it has 1 O at 1.44 Å, and one O atom has moved 0.7 Å away from it. At a charge of +1, with one unpaired electron and 94% of the atoms' spin on two O, it has 1 O at 1.29 Å. At a charge of +2, it has 2 O at 1.41 Å.", "The defect's own relaxation in DD-RSH-CAM gained 0.33 eV at +2, 0.64 eV at +1, 0.12 eV at 0, 0.07 eV at −1 and 0.06 eV at −2.", "At a charge of +1 the defect can capture an electron from the conduction-band bottom, which frees 2.23 eV. The atoms then move, by 3.7 amu^½ Å in mass-weighted distance, and give 1.73 eV to phonons, so the emission peaks at 0.50 eV. Of that relaxation, 0.34 eV is the correction for the cell's size, mostly for the ions' polarisation beyond it. The motion and its forces are only those within the cell. By the forces that set off that motion, the phonons' mean energy is 105 meV, and so the Huang–Rhys factor is 16. That makes the band 1.00 eV wide at half its height in the cold, and 1.02 eV at 300 K. The two states' parabolas cross 0.04 eV up, which is the classical barrier to capture without light. Any error in DD-RSH-CAM's gap passes into these energies. Stiff modes rule the phonons' mean energy, and far softer ones the atoms' motion, so that Huang–Rhys factor can't be trusted. By these energies so much of what the capture frees goes to phonons that it would hardly give light, so its peak and width are only for information. This hybrid's light wasn't checked against measurement.", "In the study in r²SCAN, the last hole at a charge of +2 is bound hardly more deeply, if at all, than one that traps itself in the perfect crystal, which gains 0.19 eV with its self-interaction avoided. So it may belong or pass to the host, and that charge may not be stable. In our tests on nine oxides of Zn, Cd or main-group metals, DD-RSH-CAM's gap was always wider than the measured one, by 0.7 eV on average. So this gap may be too wide, and levels may lie nearer one edge or both than is given."]}, "run_times": {"this_property": ["Our DFT code, r²SCAN DFPT permittivity and Born charges with their ground state (6 atoms, 192 k-points, further k-points of its own for the field's response): 23 s on 4 vCPUs (Intel Xeon 6975P-C).", "Our DFT code, RPA@r²SCAN dielectric matrix at one q-point with its ground state (6 atoms, 8 k-points, 651 empty bands, 150 eV screening cutoff): 4 s on 4 vCPUs (AMD EPYC).", "Our DFT code, DD-RSH-CAM single point (6 atoms, 175 k-points): 8 s on 16 vCPUs (AMD EPYC).", "Our DFT code, r²SCAN single point (6 atoms, 175 k-points): 2 s on 4 vCPUs (AMD EPYC).", "Our DFT code, HSE06 single point (6 atoms, 175 k-points): 9 s on 16 vCPUs (AMD EPYC).", "Our DFT code, r²SCAN single point with band energies (6 atoms, 250 k-points, bands at 4 k-points): 5 s on 4 vCPUs (AMD EPYC).", "Our DFT code, r²SCAN DFPT Γ-point phonons, permittivity and Born charges with their ground state (6 atoms, 192 k-points, further k-points of its own for the field's response): 4 s on one H100 GPU.", "pydefect, finite-size charge corrections, 25 runs: 2 to 3 s each on 4 vCPUs, summing to 51 s.", "Its runs, timed or not, include those on the perfect crystal, and the semilocal search for the defect's structures."]}}